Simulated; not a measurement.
{"formula": "MgNi2Sn", "space_group": "Fm-3m", "property": "optical response and colour of a metal", "method": {"name": "r²SCAN", "program": "dft", "known_error": "In our tests on 21 metals, its reflectance near 633 nm missed the measured one by 4 percentage points in the median, but by 19 to 28 in copper, TiN and AuAl₂, and in an earlier test by 38 in VN."}, "notes": ["The spectrum is that of independent particles, without local fields or spin–orbit coupling. The free electrons' damping isn't calculated, but taken as 0.1 eV. The transitions between bands are smeared by 0.1 eV, and their lifetimes, which would smooth peaks and dips, are left out.", "A reflectance is a flat surface's at normal incidence, and the colour is that of its mirror reflection in daylight. They and ε are means over polarisations. The film is free-standing and has that mean ε, and the sunlight is AM1.5G. The sphere is far smaller than the wavelength, and a value for a range is a mean over photon energy. The dip is the lowest clear local minimum from 390 to 750 nm, and its place is only rough.", "The lowest plasmon is taken as the first energy at which ε₁ rises through zero with an ε₂ under 2, or under 5 if that zero is sharp. The strongest peak of energy loss can lie far higher. Over 8 eV ε₁ often grazes zero, so the plasmon can be many eV wide, and another zero could have counted. Its energy hasn't been tested against measurement."], "values": {"unscreened_plasma_energy_of_free_electrons_eV": 6.54, "lowest_plasmon_eV": 15.17, "interband_onset_eV": null, "reflectance_percent": {"450 nm": 46, "550 nm": 40, "633 nm": 38, "650 nm": 38}, "permittivity_at_633_nm": {"ε1": 2.6, "ε2": 9.7}, "dip_in_reflectance": {"wavelength_nm": 580, "reflectance_percent": 36}, "interband_ε2": {"0.5 eV": 6.5, "0.75 eV": 2.9, "1 eV": 3.9, "1.25 eV": 5.0, "1.5 eV": 6.7, "2 eV": 9.3, "3 eV": 11, "5 eV": 8.6}, "colour_CIELAB": {"L*": 70, "a*": -5, "b*": -7, "C*": 9}, "sunlight_absorbed_by_an_opaque_piece_percent": 42, "daylight_through_a_10_nm_film_percent": 35, "absorption_of_a_small_sphere_in_water_um2_per_um3": {"400 to 700 nm": 18, "700 to 1350 nm": 11}, "mean_interband_ε2_from_800_to_2500_nm": 4.6}, "structure": {"cell": {"a": 6.11}, "sites": [["Mg", "4a", 0, 0, 0], ["Ni", "8c", 0.25, 0.25, 0.25], ["Sn", "4b", 0.5, 0.5, 0.5]], "relaxed_in": "r²SCAN", "starting_structure": "a measured one from the Crystallography Open Database"}, "ground_state": {"method": "r²SCAN", "program": "dft", "energy_above_hull_meV_per_atom": 14, "magnetic_order": "none"}, "notes_on_the_results": {"notes": ["The mean ε₁ first rises through zero at 1.72 eV, but with an ε₂ of 9.2 that is too damped to count as a plasmon. The lowest zero that is sharp, or has little loss, is the plasmon at 15.17 eV.", "Up to 8 eV, the mean ε₂ of the transitions between bands has local peaks of 18 at 2.5 eV and 10 at 6.0 eV. It is already over 1 at 0.3 eV, the lowest energy that is looked at, so no onset is given. A clear window, in which it stays under 1 just above the plasmon, is looked for only where the plasmon lies under 5 eV.", "Between 0.5 and 5 eV, a small sphere of it in water absorbs with its most prominent peak at 4.44 eV, where its cross-section for each volume is 51 μm² per μm³ and ε is 0.05 + 7.6i. The sphere's plasmon needs ε₁ near −3.5 and a small ε₂."]}, "run_times": {"this_property": ["r²SCAN single point with independent-particle optics (4 atoms, 1,024 k-points, 29 empty bands): 62 s on 4 vCPUs (AMD EPYC)."]}}